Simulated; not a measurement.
{"formula": "VO2F", "space_group": "P1", "property": "spin–orbit splittings at the band edges", "method": {"name": "r²SCAN with spin–orbit coupling", "program": "dft", "known_error": "In our tests on 11 semiconductors with no atom heavier than tellurium, r²SCAN's split-off energies were typically 5% under the measured ones (in Carrier and Wei, arXiv:cond-mat/0403409), while its gaps are usually too narrow, and its spin splittings have had only one test against measurement (Sakano et al., arXiv:1205.3005)."}, "notes": ["The bands, and so the gap, were made self-consistent with spin–orbit coupling, with no atom moved.", "Coordinates of k are in the reciprocal axes of the conventional cell.", "The remaining notes are on the crystal's structure and ground state.", "The gap in r²SCAN is typically 20 to 30% too narrow, by our tests."], "values": {"r²SCAN_gap_without_the_coupling_eV": 1.86, "r²SCAN_gap_with_the_coupling_eV": 1.86, "valence_top_at": "near k = (0, 0.46, −0.25)", "conduction_bottom_at": "near k = (0.15, 0.02, −0.46)", "valence_spin_splitting_meV": 0, "valence_spin_splitting_coefficient_α_eV_Å": "under 0.05", "conduction_spin_splitting_meV": 6, "conduction_spin_splitting_coefficient_α_eV_Å": 0.05}, "structure": {"cell": {"a": 5.109, "b": 5.138, "c": 12.784, "alpha": 89.08, "beta": 90.17, "gamma": 60.06}, "sites": [["V", "1a", 0, 0, 0], ["V", "1a", 0.0139, 0.9757, 0.4928], ["V", "1a", 0.2408, 0.3665, 0.3301], ["V", "1a", 0.3263, 0.3626, 0.8288], ["V", "1a", 0.59, 0.7392, 0.1668], ["V", "1a", 0.6797, 0.6511, 0.6609], ["O", "1a", 0.0489, 0.2626, 0.4126], ["O", "1a", 0.1884, 0.0879, 0.9203], ["O", "1a", 0.2013, 0.6835, 0.4144], ["O", "1a", 0.2669, 0.9242, 0.5811], ["O", "1a", 0.2635, 0.7658, 0.0876], ["O", "1a", 0.3691, 0.5838, 0.7471], ["O", "1a", 0.3927, 0.0049, 0.2524], ["O", "1a", 0.6103, 0.2472, 0.9108], ["O", "1a", 0.6917, 0.908, 0.0812], ["O", "1a", 0.8501, 0.7728, 0.5813], ["O", "1a", 0.9393, 0.44, 0.7474], ["O", "1a", 0.9685, 0.5691, 0.2439], ["F", "1a", 0.0308, 0.6708, 0.915], ["F", "1a", 0.5148, 0.011, 0.747], ["F", "1a", 0.5393, 0.4267, 0.2514], ["F", "1a", 0.6214, 0.1109, 0.4163], ["F", "1a", 0.6938, 0.353, 0.5798], ["F", "1a", 0.8473, 0.3331, 0.0808]], "relaxed_in": "r²SCAN", "starting_structure": "a calculated one from the Materials Project"}, "ground_state": {"method": "r²SCAN", "program": "dft", "energy_above_hull_meV_per_atom": 30, "magnetic_order": "none"}, "notes_on_the_results": {"notes": ["Without the coupling, neither edge is a threefold level that lies clear of the other bands, so no split-off energy is given.", "Spins at the valence edge: the band's two branches lie within 1 meV of each other. Near the zone-boundary point k = (0, 0.5, 0) they have no splitting that is linear in k, or one with a coefficient under 0.05 eV Å.", "Spins at the conduction edge: the band's two branches lie 5.8 meV apart. The edge lies 0.195 Å⁻¹ from the zone-boundary point k = (0, 0, 0.5), where time reversal makes them meet, and 4.9 meV lower than the band there. Near that point they part by 2αk, with a linear coefficient α of 0.05 eV Å roughly along [1 1 0], under 0.05 roughly along [2 −2 1], and next to nothing at right angles to both. The spins mix Rashba's pattern with a radial one. Their component along any one axis makes up at most 84% of their squared length, with each direction of k weighted by its splitting squared. Rashba's pattern makes up 35% of the spins' squared length, with the same weights.", "The remaining notes are on the crystal's structure and ground state.", "Another structure of this formula, one from the Materials Project in space group Cc, lies 26 meV per atom below the crystal."]}, "run_times": {"this_property": ["r²SCAN+SOC single point with band energies (24 atoms, 40 k-points, with a search for the band edges over many further k-points): 1.8 min on 16 vCPUs (Intel Xeon)."]}}